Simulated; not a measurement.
{"formula": "CsNaHfF6", "space_group": "P-31c", "property": "spin–orbit splittings at the band edges", "method": {"name": "r²SCAN with spin–orbit coupling", "program": "dft", "known_error": "In our tests on 11 semiconductors with no atom heavier than tellurium, r²SCAN's split-off energies were typically 5% under the measured ones (in Carrier and Wei, arXiv:cond-mat/0403409), while its gaps are usually too narrow, and its spin splittings have had only one test against measurement (Sakano et al., arXiv:1205.3005)."}, "notes": ["The bands, and so the gap, were made self-consistent with spin–orbit coupling, with no atom moved.", "The crystal has an inversion, which with time reversal keeps every level twofold, so no band's spins are split.", "The remaining notes are on the crystal's structure and ground state.", "The gap of a halide in r²SCAN is typically 25 to 35% too narrow, by our tests."], "caution": "Some of these results are doubtful; see the notes after them.", "values": {"r²SCAN_gap_without_the_coupling_eV": 7.76, "r²SCAN_gap_with_the_coupling_eV": 7.74, "valence_top_at": "Γ", "conduction_bottom_at": "Γ", "valence_spin_splitting_meV": 0, "valence_spin_splitting_coefficient_α_eV_Å": 0, "conduction_spin_splitting_meV": 0, "conduction_spin_splitting_coefficient_α_eV_Å": 0}, "structure": {"cell": {"a": 5.867, "c": 12.526}, "sites": [["Cs", "2b", 0, 0, 0], ["Na", "2c", "1/3", "2/3", 0.25], ["Hf", "2d", "2/3", "1/3", 0.25], ["F", "12i", 0.0364, 0.4049, 0.6588]], "relaxed_in": "r²SCAN", "starting_structure": "a calculated one from the Alexandria database"}, "ground_state": {"method": "r²SCAN", "program": "dft", "energy_above_hull_meV_per_atom": 29, "magnetic_order": "none"}, "notes_on_the_results": {"notes": ["Without the coupling, the valence edge at Γ has three levels within 147 meV. With it, the second pair of levels there lies 141 meV lower than the first, and the third 196 meV lower. The closest fit to one threefold level has a split-off energy of 78 meV. That doesn't count as a value, since without the coupling another level lies only 105 meV beyond them, and may be among those pairs.", "Without the coupling, the conduction edge isn't a threefold level that lies clear of the other bands, so it gets no split-off energy."]}, "run_times": {"this_property": ["r²SCAN+SOC single point with band energies (18 atoms, 32 k-points, with a search for the band edges over many further k-points): 17 s on 16 vCPUs (Intel Xeon)."]}}